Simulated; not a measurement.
{"material": "amorphous Si₅₉Sr₂₃Ca₁₈ oxide", "family": "silicate glasses and oxynitrides", "design": {"base": "Si", "second": "Sr", "second_percent": 23, "third": "Ca", "third_percent": 18, "fourth": null, "fourth_percent": 0, "nitrogen": 0}, "nominal_atomic_percent": {"Ca": 6.95, "O": 61.39, "Si": 22.78, "Sr": 8.88}, "method": "One cell of this glass, which learned potentials quenched from the melt and DFT then relaxed. One cell's values scatter about the glass's. Springs kept the hot anions from pairing. So fast a quench leaves more disorder than a real glass has, and the composition may really crystallise or unmix. VASP then calculated the cells in r²SCAN+rVV10 at one k-point, without spin. A cell counts as relaxed if no force is over 0.15 eV/Å. A learned potential proposes how the ions follow a strain or a field, and directions in which it slides are pinned. That can leave one cell's modulus a fifth too high. The moduli are Voigt's averages, an upper bound. Neighbours are counted within 1.32 times the cation's usual distance to its three nearest anions, and their means are over the cations. The mean bond length averages each kind of bond's median. The formation energy is from the elements' crystals and molecules, whose runs had their own cutoff and k-meshes, with no correction. The electrons' responses are plain r²SCAN's. The spectrum is of independent electrons on a finer mesh, with the empty bands raised by HSE06's shift. Tauc's line is fitted where α is 30,000 to 200,000 per cm, and no gap is given where it ends well below the cells' lowest transitions. The index is at 633 nm, from ε∞ in a finite field, with that spectrum's dispersion.", "check_against_measurements": {"summary": "Against measurements on dense films and bulk glasses of oxides and oxynitrides, this method's mean error, and its root-mean-square error in a change, were: density 1% low and 5% (45 cases); Young's modulus 18% low and 21% (29 cases); index 1% high and 3% (34 cases); dielectric constant κ 3% low and 37% (76 cases); Tauc gap 13% low and 23% (31 cases, and 1 with no value). Over amorphous materials of all sorts, they were 1% high and 2% for 50 bond lengths, and 1% high and 13% for 53 coordination numbers. No formation energy or thermal conductivity was compared.", "properties": {"density": {"bar": "met", "least_change_taken_as_resolved": "12%"}, "Young's modulus": {"bar": "missed, with an error in a change of 21% (23% among films), against a bar of 11% and 64% for predicting no change", "least_change_taken_as_resolved": "26%"}, "refractive index": {"bar": "missed, with an error in a change of 4.1% among films, against a bar of 3.5% and 19% for predicting no change", "least_change_taken_as_resolved": "7%"}, "dielectric constant κ": {"bar": "missed, with an error in a change of 37% (45% among films), against a bar of 15% and 90% for predicting no change", "least_change_taken_as_resolved": "57%"}, "Tauc gap": {"bar": "missed, with an error in a change of 23%, against a bar of 9% and 39% for predicting no change", "least_change_taken_as_resolved": "26%"}, "mean bond length": {"bar": "missed, with an error in a change of 2.7% among films, against a bar of 2% and 22% for predicting no change", "least_change_taken_as_resolved": "4%"}, "mean coordination number": {"bar": "missed, with an error in a change of 13% (15% among films), against a bar of 10% and 69% for predicting no change", "least_change_taken_as_resolved": "17%"}}}, "atoms_in_the_cell": {"Ca": 7, "O": 62, "Si": 23, "Sr": 9}, "density_g_per_cm3": 3.042, "youngs_modulus_gpa": 69.895, "mean_coordination": 4.949, "mean_bond_length_angstrom": 2.074, "formation_energy_ev_per_atom": -3.182, "static_dielectric_constant": 7.305, "refractive_index": 1.597, "tauc_gap_ev": 6.281, "bulk_modulus_gpa": 56.986, "shear_modulus_gpa": 26.974, "electronic_dielectric_constant": 2.513, "hse06_gap_between_levels_at_gamma_ev": 5.738, "failures": [], "structure_from_the_learned_potential": {"cubic_cell_side_angstrom": 11.428, "positions_angstrom": {"Ca": [[5.235, 3.367, 3.378], [11.132, 11.115, 8.764], [4.107, 5.586, 9.836], [5.384, 2.196, 11.313], [2.729, 2.383, 9.025], [10.306, 6.405, 6.297], [2.152, 7.043, 0.847]], "O": [[2.065, 9.844, 0.159], [1.39, 8.688, 2.403], [6.128, 4.863, 10.927], [1.438, 3.598, 0.93], [3.592, 5.305, 1.401], [8.262, 3.366, 10.387], [1.29, 11.329, 2.306], [9.091, 8.925, 4.37], [10.777, 4.235, 6.389], [9.073, 11.136, 7.488], [10.954, 9.946, 0.981], [3.654, 3.617, 5.432], [6.627, 9.388, 5.268], [6.25, 3.059, 6.948], [8.377, 7.715, 6.622], [3.912, 0.373, 0.018], [0.551, 10.965, 6.472], [3.511, 3.573, 10.79], [6.96, 4.823, 3.223], [7.692, 4.867, 5.82], [6.41, 2.003, 1.987], [10.472, 7.439, 0.264], [6.349, 9.101, 2.449], [4.364, 10.018, 4.014], [6.278, 9.027, 11.247], [0.667, 7.548, 5.252], [10.731, 3.478, 2.349], [9.867, 9.426, 9.988], [8.565, 8.899, 0.942], [10.667, 6.269, 9.322], [3.325, 4.412, 7.992], [10.234, 1.361, 10.435], [7.057, 7.11, 4.387], [4.212, 7.531, 11.428], [0.62, 4.164, 8.754], [0.641, 2.023, 7.39], [4.556, 1.508, 4.356], [10.668, 4.807, 0.126], [10.859, 1.448, 5.045], [9.713, 2.817, 8.305], [5.127, 1.979, 9.145], [0.994, 6.592, 7.591], [6.758, 11.343, 3.644], [9.344, 5.817, 4.185], [3.991, 9.735, 9.825], [5.413, 7.675, 9.102], [6.476, 0.542, 7.164], [1.987, 0.139, 9.541], [6.9, 10.037, 8.684], [2.078, 1.336, 5.242], [7.85, 1.111, 9.317], [0.648, 5.856, 2.09], [1.839, 6.172, 10.136], [2.814, 5.989, 5.821], [5.271, 5.441, 6.593], [8.46, 6.012, 10.607], [4.025, 1.484, 6.965], [7.322, 11.2, 1.096], [7.225, 5.049, 8.472], [2.762, 8.5, 6.601], [3.806, 2.752, 1.807], [8.862, 1.166, 2.885]], "Si": [[1.118, 9.969, 1.485], [7.653, 11.347, 8.2], [3.562, 1.97, 5.473], [3.067, 3.847, 0.896], [9.963, 9.012, 0.074], [2.977, 10.841, 10.576], [0.63, 1.065, 6.012], [7.886, 8.28, 5.204], [11.111, 3.359, 7.663], [5.522, 1.775, 7.642], [7.379, 0.82, 2.393], [4.94, 8.512, 10.394], [7.476, 4.751, 10.096], [5.934, 9.947, 3.858], [0.817, 5.786, 8.997], [10.091, 6.093, 10.833], [9.08, 2.129, 9.653], [0.169, 4.479, 1.479], [7.109, 9.608, 1.07], [1.855, 7.214, 6.315], [7.747, 5.65, 4.338], [6.612, 4.624, 7.007], [3.712, 4.858, 6.524]], "Sr": [[9.632, 3.309, 4.341], [3.67, 0.473, 2.39], [4.85, 9.512, 7.363], [9.11, 11.218, 5.093], [1.933, 9.787, 4.711], [5.801, 6.348, 1.482], [7.955, 8.027, 8.948], [10.748, 7.525, 3.106], [10.845, 1.319, 1.369]]}}, "structure_relaxed_by_dft": {"cubic_cell_side_angstrom": 11.39, "positions_angstrom": {"Ca": [[5.206, 3.351, 3.333], [11.104, 11.064, 8.738], [4.099, 5.572, 9.82], [5.372, 2.192, 11.267], [2.705, 2.386, 8.993], [10.276, 6.404, 6.293], [2.144, 7.022, 0.86]], "O": [[2.07, 9.819, 0.159], [1.393, 8.654, 2.402], [6.098, 4.866, 10.945], [1.427, 3.559, 0.929], [3.568, 5.277, 1.412], [8.229, 3.362, 10.383], [1.299, 11.297, 2.316], [9.053, 8.906, 4.337], [10.756, 4.235, 6.364], [9.06, 11.109, 7.485], [10.922, 9.92, 0.981], [3.639, 3.601, 5.407], [6.603, 9.371, 5.252], [6.233, 3.053, 6.918], [8.342, 7.69, 6.6], [3.926, 0.366, 0.006], [0.567, 10.911, 6.476], [3.495, 3.564, 10.741], [6.927, 4.79, 3.241], [7.695, 4.872, 5.834], [6.401, 2.012, 1.96], [10.474, 7.415, 0.254], [6.339, 9.051, 2.438], [4.326, 9.941, 3.977], [6.256, 8.995, 11.201], [0.655, 7.539, 5.235], [10.668, 3.457, 2.326], [9.838, 9.392, 9.94], [8.55, 8.848, 0.938], [10.631, 6.251, 9.264], [3.308, 4.425, 7.957], [10.216, 1.361, 10.401], [7.007, 7.089, 4.372], [4.188, 7.512, 0.01], [0.628, 4.141, 8.737], [0.635, 2.012, 7.375], [4.552, 1.49, 4.326], [10.644, 4.778, 0.095], [10.802, 1.425, 5.047], [9.664, 2.831, 8.282], [5.102, 1.984, 9.11], [1.022, 6.567, 7.562], [6.706, 11.307, 3.61], [9.313, 5.822, 4.175], [3.971, 9.696, 9.772], [5.392, 7.631, 9.063], [6.472, 0.538, 7.136], [1.976, 0.155, 9.508], [6.872, 10.005, 8.678], [2.063, 1.328, 5.218], [7.813, 1.117, 9.309], [0.639, 5.833, 2.075], [1.831, 6.15, 10.122], [2.811, 5.977, 5.751], [5.261, 5.439, 6.557], [8.436, 6.008, 10.586], [4.012, 1.469, 6.934], [7.308, 11.157, 1.076], [7.18, 5.034, 8.478], [2.772, 8.473, 6.57], [3.794, 2.715, 1.783], [8.837, 1.149, 2.883]], "Si": [[1.124, 9.94, 1.486], [7.635, 11.311, 8.195], [3.55, 1.953, 5.442], [3.049, 3.821, 0.889], [9.943, 8.98, 0.066], [2.975, 10.807, 10.527], [0.624, 1.048, 6.003], [7.854, 8.256, 5.18], [11.071, 3.35, 7.641], [5.507, 1.767, 7.61], [7.356, 0.818, 2.37], [4.919, 8.478, 10.352], [7.441, 4.746, 10.103], [5.901, 9.902, 3.836], [0.827, 5.763, 8.965], [10.07, 6.075, 10.785], [9.049, 2.131, 9.636], [0.161, 4.453, 1.463], [7.096, 9.564, 1.058], [1.858, 7.193, 6.277], [7.718, 5.633, 4.341], [6.594, 4.619, 6.999], [3.704, 4.855, 6.481]], "Sr": [[9.608, 3.303, 4.327], [3.674, 0.444, 2.364], [4.849, 9.476, 7.324], [9.028, 11.192, 5.089], [1.908, 9.76, 4.694], [5.744, 6.376, 1.553], [7.923, 7.992, 8.918], [10.702, 7.505, 3.083], [10.813, 1.302, 1.371]]}}, "run_times": ["melt and quench on the learned potential PET-MAD-S 1.6 (with VASP's single points, to correct its pressure), 5 runs (101 atoms): 7,152 to 7,982 s each on 4 vCPUs (AMD EPYC).", "r²SCAN+rVV10 relaxation in VASP, 6 runs (101 atoms): 287 to 1,541 s each on 16 vCPUs (AMD EPYC, Intel Xeon).", "r²SCAN response to a field in VASP, 4 runs (101 atoms): 1,671 to 2,883 s each on 16 vCPUs (AMD EPYC).", "r²SCAN+rVV10 force constants in VASP, 4 runs (101 atoms): 748 to 1,054 s each on 16 vCPUs (AMD EPYC).", "r²SCAN+rVV10 elastic constants in VASP, 6 runs (101 atoms): 783 to 1,228 s each on 16 vCPUs (AMD EPYC, Intel Xeon).", "HSE06 levels in VASP, 4 runs (101 atoms): 195 to 276 s each on 16 vCPUs (AMD EPYC).", "r²SCAN optical spectrum in VASP, 4 runs (101 atoms): 555 to 1,266 s each on 16 vCPUs (AMD EPYC).", "melt and quench on the learned potential PET-MAD-S 1.6 (101 atoms): 3,218 s on 4 vCPUs (Intel Xeon)."]}